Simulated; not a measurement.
{"formula": "FeHfF6", "space_group": "Immm", "property": "Bader charges", "method": {"name": "r²SCAN+U (U = 2.5 eV on Fe), with Bader's analysis of the density", "program": "our DFT code", "known_error": "In our tests on over 100 crystals, our DFT code's and VASP's mean charges of an element differed by 0.01 e in the median, and by about 0.3 e at most, in perchlorates, where our DFT code's match a calculation with all the electrons."}, "notes": ["A Bader charge is not an oxidation state: in a salt it's usually smaller, and in an alloy it also counts how the atoms share the space.", "Our own script averages the atoms' charges, and gives any maximum of the density on a bond between two like atoms of a non-metal or metalloid to those atoms.", "The values leave out spin–orbit coupling.", "The remaining notes are on the crystal's structure and ground state.", "In our tests on five chlorides and bromides, the gap in r²SCAN with a U was up to 1.5 eV too narrow. We have tested no fluoride, whose gap may be several eV too narrow.", "r²SCAN+U can choose the wrong magnetic order, or give one to a crystal that really has none.", "With a U, an order of the d orbitals can distort a crystal far more than it really does."], "structure": {"cell": {"a": 5.663, "b": 5.811, "c": 8.168}, "sites": [["Fe", "2a", 0, 0, 0], ["Hf", "2c", 0.5, 0.5, 0], ["F", "4i", 0, 0, 0.2558], ["F", "8n", 0.2501, 0.2562, 0]], "relaxed_in": "r²SCAN+U (U = 2.5 eV on Fe)", "starting_structure": "a calculated one from the Materials Cloud three-dimensional crystals database, as copied in the data set Massive Atomic Diversity"}, "values": {"mean_charges_e": {"Fe": 1.66, "Hf": 2.94, "F": -0.77}, "mean_basin_volumes_Å3": {"Fe": 9.6, "Hf": 9.8, "F": 16.5}}, "ground_state": {"method": "r²SCAN+U", "program": "our DFT code", "energy_above_hull_meV_per_atom": 17, "magnetic_order": "antiferromagnetic"}, "notes_on_the_results": {"notes": ["The basins leave out 12% of the cell, where the density is under 0.001 electrons per bohr³.", "The remaining notes are on the crystal's structure and ground state.", "The crystal's relaxation began in space group Fm-3m with 8 atoms in the primitive cell, and didn't keep that symmetry."]}, "run_times": {"this_property": ["Our DFT code, r²SCAN+U single point with Bader charges (16 atoms, 192 k-points, spin-polarised): 29 s on 16 vCPUs (AMD EPYC)."]}}